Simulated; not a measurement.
{"formula": "Sr2CaInO", "space_group": "P4/mmm", "property": "plasma frequency and Fermi velocity", "method": {"name": "r²SCAN+rVV10", "program": "The DFT code and BoltzTraP2 26.3.1", "known_error": "In our tests on 28 metals, its plasma frequencies missed the measured ones by 13% in the median and were mostly too high, most of all in the magnets Fe and FeSn, at 1.7 and 2.6 times the measured."}, "notes": ["BoltzTraP2 interpolated the bands from 164 irreducible k-points. The sums over the Fermi surface are at 300 K, without spin–orbit coupling. The plasma frequency is Drude's, unscreened. All electrons are taken to have one mean free path λ, which isn't calculated. Correlations that make electrons heavier are left out."], "values": {"plasma_frequency_eV": 2.98, "rms_fermi_velocity_1e5_m_per_s": 4.58, "resistivity_times_mean_free_path_1e-16_ohm_m2": 27.5, "lowest_plasma_frequency_eV": 2.46, "highest_plasma_frequency_eV": 3.8, "resistivity_times_mean_free_path_along_best_axis_1e-16_ohm_m2": 15.9, "resistivity_times_mean_free_path_along_worst_axis_1e-16_ohm_m2": 43.4}, "structure": {"cell": {"a": 5.282, "c": 4.681}, "sites": [["Sr", "2e", 0, 0.5, 0.5], ["Ca", "1a", 0, 0, 0], ["In", "1c", 0.5, 0.5, 0], ["O", "1b", 0, 0, 0.5]], "relaxed_in": "r²SCAN+rVV10", "starting_structure": "a calculated one from the Alexandria database"}, "ground_state": {"method": "r²SCAN+rVV10", "program": "dft", "energy_above_hull_meV_per_atom": 43, "magnetic_order": "none"}, "notes_on_the_results": {"notes": ["The plasma frequency is 2.46 eV in the ab plane and 3.80 along c, with a root mean square of 2.98. On their own k-mesh, these sums have 0.42 states per eV and atom at the Fermi level.", "The resistivity times λ is 43.4 × 10⁻¹⁶ Ω m² in the ab plane and 15.9 along c, with a harmonic mean of 27.5."]}, "run_times": {"this_property": ["r²SCAN+rVV10 single point with band energies, 2 runs (5 atoms, 360 k-points): 11 s (bands at 164 k-points) and 12 s (bands at 70 k-points) on 4 vCPUs (AMD EPYC).", "r²SCAN+rVV10 single point with band energies (5 atoms, 360 k-points, bands at 320 k-points): 7 s on 16 vCPUs (AMD EPYC).", "BoltzTraP2, band interpolation and Boltzmann transport, 2 runs (5 atoms, 3 bands): 6 s (164 irreducible k-points) and 7 s (70 irreducible k-points) on 4 vCPUs (Intel Xeon).", "Together these used 4.3 vCPU-minutes."]}}